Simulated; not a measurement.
{"formula": "CrSeCl", "space_group": "P3m1", "property": "relaxed structure and formation energy", "method": {"name": "r²SCAN+rVV10", "program": "dft", "known_error": "On layered crystals in our tests, it missed measured formation enthalpies by 0.08 eV per atom and volumes by 1.9% on average. Its competing phases and elements may have used any of our builds. Put on one zero, their energies agreed within 0.13 meV per atom in nine of ten, but about one magnetic run in fifty ended in another state."}, "notes": ["A learned potential took the relaxation's first steps, and DFT finished it. No distortion of lower symmetry was looked for, except any that an order of spins or orbitals brings, so the crystal may be unstable against one.", "The hull is built from a list of measured and predicted phases of these elements, in the same method. Most of those were relaxed by a learned potential and then loosely by DFT, which in a few left the potential's cell as it was.", "In our tests the cohesive energies of 22 transition metals missed by 0.4 eV per atom on average, and a compound carries its elements' errors in proportion.", "Our list of phases has no other structure of this formula, so none was compared.", "Without a U, the gap in r²SCAN+rVV10 of a compound with moments on an open d shell can be several times too narrow.", "r²SCAN+rVV10 can choose the wrong magnetic order, or give one to a crystal that really has none."], "values": {"formation_energy_eV_per_atom": -1.184, "energy_above_hull_meV_per_atom": 0, "cohesive_energy_eV_per_atom": 3.77, "band_gap_eV": 1.82, "gap_is_direct": false, "least_direct_gap_eV": 1.89, "density_g_per_cm3": 4.29, "volume_Å3_per_atom": 21.45, "magnetic_order": "ferromagnetic", "kind_of_order_is_decided_in_this_method": true, "net_moment_μB_per_formula_unit": 3.0, "dimensions_of_bonding": 2, "is_polar": true, "nearest_neighbours_Å": {"Cr–Se": 2.46, "Cr–Cl": 2.49}, "neighbours": {"Cr": "3 Se at 2.46 Å and 3 Cl at 2.49 Å [CrSe₃Cl₃ octahedron]", "Se": "3 Cr at 2.46 Å", "Cl": "3 Cr at 2.49 Å"}, "shortest_distances_of_other_pairs_Å": {"Cr–Cr": 3.52}, "lowest_mixture_of_other_formulas": [{"formula": "Cr2Se3", "space_group": "R-3", "share_of_atoms": 0.556, "formation_energy_eV_per_atom": -0.834, "structure_is_from": "the Materials Project"}, {"formula": "CrCl3", "space_group": "R-3", "share_of_atoms": 0.444, "formation_energy_eV_per_atom": -1.594, "structure_is_from": "the Materials Project"}], "energy_above_that_mixture_meV_per_atom": -12}, "structure": {"cell": {"a": 3.522, "c": 5.99}, "sites": [["Cr", "1a", 0, 0, 0], ["Se", "1b", "1/3", "2/3", 0.2305], ["Cl", "1c", "2/3", "1/3", 0.7604]], "relaxed_in": "r²SCAN+rVV10", "before_relaxation": {"source": "a calculated one from the Alexandria database", "space_group": "P3m1", "cell": {"a": 3.548, "c": 6.643}, "sites": [["Cr", "1a", 0, 0, 0], ["Se", "1b", "1/3", "2/3", 0.2069], ["Cl", "1c", "2/3", "1/3", 0.7818]]}}, "notes_on_the_results": {"notes": ["Through its 3 Se and 3 Cl, Cr shares edges with 6 Cr.", "The strongest bonds, judged by their lengths, form layers, and the shortest contact between those is Se–Cl at 3.77 Å.", "The formation energy is relative to antiferromagnetic bcc Cr, trigonal Se and Cl₂ molecules.", "The band gap is indirect, from a point near k = (0, 0.2, 0.26) to a point near k = (0.28, 0.28, 0). Both edges of the gap belong to the majority spin. The least direct gap within one spin lies at a point near k = (0.01, 0.26, 0.33). Here k is in the reciprocal axes of the conventional cell."]}, "run_times": {"relaxation_and_ground_state": ["The learned potential PET-OMat, first guess at the structure, which DFT may not use (3 atoms): 4 s on 4 vCPUs (AMD EPYC).", "r²SCAN+rVV10 single point, 12 runs: from 7 s (3 atoms, 144 k-points, light settings) to 26 s (12 atoms, 48 k-points, spin-polarised, light settings) on 4 vCPUs (Intel Xeon), summing to 2.7 min.", "r²SCAN+rVV10 single point, 2 runs (6 atoms, 288 k-points, spin-polarised, light settings): 10 s each on 16 vCPUs (Intel Xeon).", "r²SCAN+rVV10 relaxation, 2 runs (3 atoms, 196 k-points, spin-polarised): 12 s (2 steps) and 21 s (8 steps) on 4 vCPUs (Intel Xeon).", "r²SCAN+rVV10 relaxation, 5 runs (spin-polarised): from 8 s (3 atoms, 756 k-points, 4 steps) to 25 s (12 atoms, 32 k-points, 6 steps) on 16 vCPUs, summing to 77 s.", "r²SCAN+rVV10 single point with band energies, 3 runs (3 atoms, 864 k-points, spin-polarised): from 20 s (bands at 31 k-points) to 26 s (bands at 119 k-points) on 4 vCPUs (Intel Xeon), summing to 68 s.", "Together these used 44 vCPU-minutes."]}}